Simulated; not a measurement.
{"material": "amorphous La₂O₃", "defect": "As in place of La", "method": "These results are calculated by density functional theory, in the hybrid HSE06 unless a key names another functional. The film is modelled by 6 periodic cells, with no surface, which were chosen from 9 for a low energy and a wide gap. First the learned potential PET-MAD-S 1.6 quenched them from the melt at about 400 K/ps, with springs to keep hot anions from pairing. r²SCAN then aged each by keeping whichever of over 100 local disturbances lowered it, and r²SCAN+rVV10 relaxed it to zero stress. Plain r²SCAN then relaxed its atoms once more. Each site is a random La atom of a cell. The film only relaxes about the defect, and isn't melted or annealed with it, so an impurity that was there during growth may be bonded otherwise. Our plane-wave PAW DFT code relaxed each charge at fixed volume and spin, first in r²SCAN (500 eV) from distorted starts and from the neighbouring charges' structures, and then in HSE06 (450 eV) from the best of those, at Γ. Spin–orbit coupling and zero-point motion are left out. Charged cells have Kumagai and Oba's correction, and vertical levels that of Gake et al., both in our own code, with the film's dielectric constants from perturbation theory in r²SCAN, at Γ in one to three of its cells.", "known_error": "In our tests, mostly on vacancies, H and main-group guests in oxides and nitrides, a site's thermodynamic level in HSE06 moved by 0.05 eV in VASP at the same structures (root mean square), by 0.2 in a cell four times as large, and by 0.2 with 60% more starts, which moved a mean of six sites by 0.1. Most hardly moved, and a few by 1 eV or more. Those starts moved HSE06's vertical levels by 0.4 eV, and formation energies in both HSE06 and r²SCAN by 0.2, apart from two sites in Si₃N₄. Where we compared them, HSE06's gaps of such cells lay from about 1.5 eV under measured ones (SiO₂ and AlN) to about 1 over (Nb₂O₅), so whether a level near an edge is in a real film's gap isn't settled.", "check_against_measurements": "In HSE06, eleven vertical levels in amorphous oxides were 0.9 eV from measured absorption, photoemission and detrapping energies (root mean square), which misses our bar of 0.6, though an absorption also has the attraction that these leave out. The error in a change was 1.2 eV, against 2.1 for predicting none. HSE06's thermodynamic levels in two silicate glasses failed against redox potentials in melts: under 80% of pairs were in order, and changes were worse than predicting none. A melt compensates each charge and these cells don't, and the errors follow the defect's charge, by about 1 eV for each unit.", "definitions": "A level is the Fermi level at which two relaxed charges are equal in energy, whatever barrier lies between them. A vertical level keeps the atoms of its first charge, and has no attraction between electron and hole. Each method's edges are its own highest filled and lowest empty levels of the same cell with nothing added. They can be tail states, and they and the film's own traps can lie on the miscoordinated atoms that a fast quench leaves. U is the level at which a charge gains an electron less that at which it loses one. It is given only at sites where every carrier is on or beside the defect, and the spin on the As changes in both steps with no bond between anions made or broken, so its mean needn't be the difference of the mean levels. A carrier counts as spread if under about half of it lies in a sphere of 15 atoms' volume. So small a cell can't hold a shallow, hydrogen-like state. A state with no unpaired electron is spin-restricted. Each method has its own state of each charge, which is the lowest that it found, except that one with a spread carrier has to be 0.7 eV lower to count, and one with a carrier trapped elsewhere 0.5 eV. Charges that weren't tried can be lower, as the film itself can trap further carriers. A bond is any contact within 0.45 Å of the covalent radii's sum that no third atom bridges at over 80°. Formation energies have the Fermi level at the method's own valence edge, and exchange atoms with black As and double hcp La. They leave out what the glass itself gained, where undoing the defect shows a gain. If the As held all the change, its formal valence would be the charge plus 3.", "charges_tried": ["+2", "+1", "0", "−1"], "sites": 4, "further_sites_left_out_as_their_cells_began_to_crystallise_in_the_search": ["site 1 of 6", "site 3 of 6"], "levels": [{"charges": "+2/+1", "above_valence_edge_in_hse06_ev": {"mean": 3.4, "standard_deviation": 0.12, "sites": 4}, "below_conduction_edge_in_hse06_ev": {"mean": 1.33, "standard_deviation": 0.06, "sites": 4}, "above_valence_edge_by_site_in_hse06_ev": [3.43, 3.55, 3.38, 3.26], "above_valence_edge_in_r2scan_ev": {"mean": 2.46, "standard_deviation": 0.14, "sites": 4}}, {"charges": "+1/0", "above_valence_edge_in_hse06_ev": {"mean": 1.13, "standard_deviation": 0.33, "sites": 4}, "below_conduction_edge_in_hse06_ev": {"mean": 3.61, "standard_deviation": 0.4, "sites": 4}, "above_valence_edge_by_site_in_hse06_ev": [0.75, 1.26, 1.0, 1.52], "above_valence_edge_in_r2scan_ev": {"mean": 0.46, "standard_deviation": 0.33, "sites": 4}}, {"charges": "0/−1", "above_valence_edge_in_hse06_ev": {"mean": 3.91, "standard_deviation": 0.14, "sites": 4}, "below_conduction_edge_in_hse06_ev": {"mean": 0.83, "standard_deviation": 0.16, "sites": 4}, "above_valence_edge_by_site_in_hse06_ev": [3.97, 3.95, 3.71, 4.01], "above_valence_edge_in_r2scan_ev": {"mean": 3.02, "standard_deviation": 0.14, "sites": 4}}, {"charges": "+2/0", "above_valence_edge_in_hse06_ev": {"mean": 2.27, "standard_deviation": 0.15, "sites": 4}, "below_conduction_edge_in_hse06_ev": {"mean": 2.47, "standard_deviation": 0.21, "sites": 4}, "above_valence_edge_by_site_in_hse06_ev": [2.09, 2.4, 2.19, 2.39], "above_valence_edge_in_r2scan_ev": {"mean": 1.46, "standard_deviation": 0.17, "sites": 4}}], "vertical_levels": [{"from_charge": "+1", "to_charge": "+2", "above_valence_edge_in_hse06_ev": {"mean": 0.7, "standard_deviation": 0.31, "sites": 4}, "below_conduction_edge_in_hse06_ev": {"mean": 4.04, "standard_deviation": 0.33, "sites": 4}, "above_valence_edge_by_site_in_hse06_ev": [0.52, 1.0, 0.35, 0.92]}, {"from_charge": "+1", "to_charge": "0", "above_valence_edge_in_hse06_ev": {"mean": 3.55, "standard_deviation": 0.32, "sites": 4}, "below_conduction_edge_in_hse06_ev": {"mean": 1.19, "standard_deviation": 0.31, "sites": 4}, "above_valence_edge_by_site_in_hse06_ev": [3.46, 3.92, 3.15, 3.66]}, {"from_charge": "0", "to_charge": "+1", "above_valence_edge_in_hse06_ev": {"mean": -0.08, "standard_deviation": 0.03, "sites": 3}, "below_conduction_edge_in_hse06_ev": {"mean": 4.79, "standard_deviation": 0.12, "sites": 3}, "above_valence_edge_by_site_in_hse06_ev": [null, -0.1, -0.09, -0.05], "notes_on_hse06": ["At 1 of the 4 sites there is no value, as a carrier lay away from the defect, the orbital nearest the gap wasn't the defect's, the changed state wasn't found on it, or a calculation failed. The mean leaves such sites out.", "At 3 of the 4 sites it lies within the valence band."]}, {"from_charge": "−1", "to_charge": "0", "above_valence_edge_in_hse06_ev": {"mean": 1.38, "standard_deviation": 0.25, "sites": 4}, "below_conduction_edge_in_hse06_ev": {"mean": 3.36, "standard_deviation": 0.31, "sites": 4}, "above_valence_edge_by_site_in_hse06_ev": [1.02, 1.52, 1.44, 1.54]}], "u_by_charge_in_hse06_ev": {"+1": {"mean": -2.27, "standard_deviation": 0.39, "sites": 4}, "0": {"mean": 2.78, "standard_deviation": 0.31, "sites": 4}}, "states_in_hse06": [{"charge": "+2", "sites_where_it_is_the_lowest_of_the_charges_tried_somewhere_in_the_gap": 4, "sites_by_unpaired_electrons": {"0": 4}, "bonds_of_the_added_As": {"O": {"mean_number": 4.0, "mean_length_angstrom": 1.69}}, "formation_energy_in_r2scan_ev": {"mean": 1.92, "standard_deviation": 0.39, "sites": 4}}, {"charge": "+1", "sites_by_where_its_carriers_lie": {"on or beside the defect": 4}, "sites_where_it_is_the_lowest_of_the_charges_tried_somewhere_in_the_gap": 0, "sites_by_unpaired_electrons": {"1": 4}, "sites_by_element_with_most_spin": {"As": 4}, "spin_on_the_added_As_where_the_state_has_unpaired_electrons": {"mean": 0.34, "standard_deviation": 0.01, "sites": 4}, "bonds_of_the_added_As": {"O": {"mean_number": 4.0, "mean_length_angstrom": 1.83}}, "formation_energy_in_r2scan_ev": {"mean": 4.39, "standard_deviation": 0.49, "sites": 4}}, {"charge": "0", "sites_by_where_its_carriers_lie": {"on or beside the defect": 4}, "sites_where_it_is_the_lowest_of_the_charges_tried_somewhere_in_the_gap": 4, "sites_by_unpaired_electrons": {"0": 4}, "bonds_of_the_added_As": {"O": {"mean_number": 3.0, "mean_length_angstrom": 1.77}, "La": {"mean_number": 0.2, "mean_length_angstrom": 3.21}}, "formation_energy_in_r2scan_ev": {"mean": 4.84, "standard_deviation": 0.4, "sites": 4}}, {"charge": "−1", "sites_by_where_its_carriers_lie": {"on or beside the defect": 4}, "sites_where_it_is_the_lowest_of_the_charges_tried_somewhere_in_the_gap": 4, "sites_by_unpaired_electrons": {"1": 4}, "sites_by_element_with_most_spin": {"As": 4}, "spin_on_the_added_As_where_the_state_has_unpaired_electrons": {"mean": 0.6, "standard_deviation": 0.02, "sites": 4}, "bonds_of_the_added_As": {"O": {"mean_number": 2.0, "mean_length_angstrom": 1.77}, "La": {"mean_number": 1.0, "mean_length_angstrom": 3.35}}, "formation_energy_in_r2scan_ev": {"mean": 7.86, "standard_deviation": 0.3, "sites": 4}}], "film": {"cells": 6, "atoms_in_a_cell": {"La": 42, "O": 63}, "atoms_of_all_its_cells_by_number_of_bonds_in_r2scan": {"La": {"5": 21, "6": 139, "7": 86, "8": 6}, "O": {"3": 15, "4": 277, "5": 82, "6": 4}}, "density_in_r2scan_rvv10_g_per_cm3": 6.2, "static_dielectric_constant_in_r2scan": 27.33, "electronic_dielectric_constant_in_r2scan": 4.31, "gap_in_hse06_ev": 4.76, "gap_in_r2scan_ev": 3.74, "cells_found_to_trap_one_hole_stably_with_nothing_added_in_hse06": "6 of 6", "level_of_that_hole_above_valence_edge_in_hse06_ev": {"mean": 0.87, "standard_deviation": 0.08, "sites": 6}, "cells_found_to_trap_one_electron_stably_with_nothing_added_in_hse06": "6 of 6", "level_of_that_electron_above_valence_edge_in_hse06_ev": {"mean": 4.09, "standard_deviation": 0.18, "sites": 6}}, "run_times": ["a batch of r²SCAN relaxations in our DFT code, 209 runs (105 atoms): 15 to 998 s each on 16 vCPUs (AMD EPYC).", "a batch of HSE06 relaxations in our DFT code, 50 runs (105 atoms): 54 to 646 s each on 16 vCPUs (AMD EPYC).", "a batch of HSE06 single points in our DFT code, 6 runs (105 atoms): 242 to 377 s each on 16 vCPUs (AMD EPYC)."]}